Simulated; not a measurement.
{"formula": "Ca2MgCu2", "space_group": "Immm", "property": "optical response and colour of a metal", "method": {"name": "r²SCAN", "program": "dft", "known_error": "In our tests on 21 metals, its reflectance near 633 nm missed the measured one by 4 percentage points in the median, but by 19 to 28 in copper, TiN and AuAl₂, and in an earlier test by 38 in VN."}, "notes": ["The spectrum is that of independent particles, without local fields or spin–orbit coupling. The free electrons' damping isn't calculated, but taken as 0.1 eV. The transitions between bands are smeared by 0.1 eV, and their lifetimes, which would smooth peaks and dips, are left out.", "A reflectance is a flat surface's at normal incidence, and the colour is that of its mirror reflection in daylight. They and ε are means over polarisations. The film is free-standing and has that mean ε, and the sunlight is AM1.5G. The sphere is far smaller than the wavelength, and a value for a range is a mean over photon energy.", "r²SCAN puts the filled d bands of Cu too high, so any transitions from them begin too low, in a true metal by some tenths of an eV.", "The lowest plasmon is taken as the first energy at which ε₁ rises through zero with an ε₂ under 2, or under 5 if that zero is sharp. The strongest peak of energy loss can lie far higher. Over 8 eV ε₁ often grazes zero, so the plasmon can be many eV wide, and another zero could have counted. Its energy hasn't been tested against measurement."], "values": {"unscreened_plasma_energy_of_free_electrons_eV": 5.4, "least_unscreened_plasma_energy_over_polarisations_eV": 4.74, "polarisation_of_plasmon_and_onset": "along b", "lowest_plasmon_eV": 10.01, "interband_onset_eV": null, "reflectance_percent": {"450 nm": 62, "550 nm": 77, "633 nm": 76, "650 nm": 76}, "permittivity_at_633_nm": {"ε1": -13, "ε2": 8.2}, "interband_ε2": {"0.5 eV": 72, "0.75 eV": 42, "1 eV": 29, "1.25 eV": 17, "1.5 eV": 12, "2 eV": 7.4, "3 eV": 3.6, "5 eV": 2.7}, "plasmonic_quality_−ε1/ε2_at_633_nm": 1.6, "colour_CIELAB": {"L*": 90, "a*": -4, "b*": 10, "C*": 11}, "sunlight_absorbed_by_an_opaque_piece_percent": 24, "daylight_through_a_10_nm_film_percent": 47, "width_of_hyperbolic_range_eV": 0.0, "absorption_of_a_small_sphere_in_water_um2_per_um3": {"400 to 700 nm": 38, "700 to 1350 nm": 3.9}, "mean_interband_ε2_from_800_to_2500_nm": 31}, "structure": {"cell": {"a": 4.283, "b": 6.006, "c": 8.917}, "sites": [["Ca", "4i", 0, 0, 0.2962], ["Mg", "2b", 0, 0.5, 0.5], ["Cu", "4g", 0, 0.2942, 0]], "relaxed_in": "r²SCAN", "starting_structure": "a calculated one from the Alexandria database"}, "ground_state": {"method": "r²SCAN", "program": "dft", "energy_above_hull_meV_per_atom": 19, "magnetic_order": "none"}, "notes_on_the_results": {"notes": ["The free electrons' plasma energy is 5.40 eV (5.6 along a, 5.7 along b and 4.7 along c). The plasmon is given for light polarised along b, where the crystal conducts best. With the transitions between bands, the lowest plasmon lies at 10.01 eV, where that polarisation's ε₁ rises through zero and ε₂, with the free electrons' part, is 0.62.", "For light polarised along b, the ε₂ of the transitions between bands is already over 1 at 0.3 eV, the lowest energy that is looked at, so no onset is given. A clear window, in which it stays under 1 just above the plasmon, is looked for only where the plasmon lies under 5 eV.", "At 633 nm, by axis, ε is −14 + 6.0i along a, −16 + 6.4i along b and −8.1 + 12i along c. Depending on the polarisation, it reflects 82% along a, 84% along b and 62% along c, a contrast of 22 points.", "The absorption of a small sphere of it in water has no strong, clear peak between 0.5 and 5 eV, but rises to 109 μm² per μm³ by 5 eV. The sphere's plasmon needs ε₁ near −3.5 and a small ε₂.", "From 3.52 eV to 3.79 eV, ε₁ is negative for one polarisation and positive for another. But to count as hyperbolic it has to be larger in size than ε₂ in both, and no such range is 0.05 eV wide. Within that stretch it comes nearest at 3.68 eV, where ε is −2.0 + 3.2i along a, −3.4 + 2.8i along b and 0.54 + 5.7i along c."]}, "run_times": {"this_property": ["r²SCAN single point with independent-particle optics (5 atoms, 576 k-points, 288-point k-mesh for the optics, 79 bands, k·p interpolation between the k-points): 65 s on 4 vCPUs (AMD EPYC)."]}}